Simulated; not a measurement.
{"step": "Ti(C2H4)Cl3* → TiCl3* + C2H4*", "face": "γ-TiAl(110)", "about": "Part of a network of reactions for the thermal atomic layer deposition of TiAl on itself. The slab was cut from the crystal at rev-vdW-DF2's lattice (a = 2.808, c = 4.064 Å), and is 8.4 Å thick, with its lowest 57% of atoms held and Al outermost. Its indices are those of the usual four-atom cell, whose a is √2 times that one. In rev-vdW-DF2 it had the lowest surface energy, by only 1 to 3%, of 8 endings of 5 low-index faces that aren't polar, each in its smallest cell, at chemical potentials midway between those of the film's equilibria with its two neighbouring solids. In rev-vdW-DF2's tests of this slab with Cl, CO and an adatom, a finer k-mesh than the energies' moved an energy of adsorption by up to 0.02 eV (1.3%), a wider cell (where the site was the same) by 0.02 eV (1.4%), and more held layers by 0.09 eV (6.0%), where the percentages are of those energies' mean size. The film is taken to be this form of the crystal, though it may grow in another, or be amorphous. The clean slab has no moment in rev-vdW-DF2, but r²SCAN+rVV10 has a magnetic state that is 5 meV an atom lower, which isn't used.", "method": "Plane-wave PAW DFT in our DFT code. rev-vdW-DF2 made the structures and vibrations, from starts that learned potentials proposed, and r²SCAN+rVV10, optB88-vdW and RPBE are single points on those structures. optB88-vdW is close kin to rev-vdW-DF2, so their agreement shows little, and RPBE has no dispersion, so it binds large fragments too weakly. A star marks what is adsorbed. Each fragment is alone in its cell on a clean face, where a film that grows is crowded and rough. Energies are electronic, with no zero-point energy unless they say so. The slab is Al48Ti36, with its lowest 48 atoms held, in a cell of 1.37 nm² by 25 Å, with a dipole correction. Its k-mesh is 2×2 shifted for structures and 3×3 for energies, which are extrapolated from a Gaussian smearing of 0.2 eV. Each energy had a search for lower electronic states. rev-vdW-DF2's also tested for a magnet, and the other methods have spin only where it found one. Wavenumbers are with the slab held still, so by the reduced mass the stretch of a bond to one of its atoms is too low, by up to about half where that atom is much the lighter. Reactants and products are each at their lowest found, and apart, from runs that aren't among those timed here. Atoms count as bonded within 1.22 times the sum of their covalent radii plus 0.1 Å, and hollows of different stacking aren't told apart.", "search": "The learned potential PET-MAD began 32 scans, and refined the lowest, which it also tried at 24 other places. Another learned potential climbed from 32 copies of the lowest tops. DFT tried 1 of the lowest paths, and a lower one may exist. Moves between sites and conformers are taken to be faster than the step. One calculator jumped between all these structures, which is the likely cause of any warning on its trajectory's energy.", "known_errors": ["Against 15 barriers of small molecules on Ru, Rh, Ir and NiAl, derived from measurements (three are those of functionals that match molecular beams, one of them RPBE), the mean absolute error was 0.41 eV (46% of the mean size) in rev-vdW-DF2, 0.50 (55%) in r²SCAN+rVV10, 0.35 (39%) in optB88-vdW and 0.16 (18%) in RPBE. On average rev-vdW-DF2 put the 7 from the gas 0.56 eV (77%) too low, the 5 splittings on the surface 0.29 eV (31%) too low and the 3 recombinations 0.28 eV (22%) too high. In rev-vdW-DF2, 29 differences between them of over 0.2 eV (0.87 on average) were 58% off, and 86% had the right sign. So rev-vdW-DF2 missed our pass mark (0.2 eV and 25%, with differences under 50% off and 85% right in sign). RPBE met it. Trends between faces are barely tested. No measured case had a halogen, a precursor or a large ligand, or was on Mo or a silicide.", "In all 26 whole reactions that were checked against tabulated enthalpies (of metal halides, carbonyls and RuO₄), all four methods put the way from the gaseous precursor to the film too far uphill, by a mean 1.6 to 1.9 eV a molecule (47% to 57% of the mean size). Their spread doesn't show this error, and how it's shared among the steps is unknown.", "A random 162 steps were searched again on PET-MAD alone, about three times as hard and from another seed. In rev-vdW-DF2 its top was over 0.1 eV lower (about 14% of a typical barrier) in 24, and that much higher in 11. Only 10 of the lower ones were converged saddles that lead to the products, and those were at most 0.5 eV lower.", "As a test of the program alone, VASP made r²SCAN+rVV10 single points on the same structures for 1099 steps of smaller fragments without spin. Its barriers differed from our DFT code's by a mean 0.004 eV (0.6% of their mean size), and by at most 0.03."], "outcome": "The top is a saddle that was converged on DFT's forces, with a negative curvature along its mode. DFT relaxations from its two sides gave the structures before and after it. Those could stop at 0.05 eV/Å, so either may be a shelf and no true minimum.", "top_above_the_reactants_eV": {"rev-vdW-DF2": 0.61, "r²SCAN+rVV10": 0.72, "optB88-vdW": 0.59, "RPBE": 0.57, "range": "0.15 eV, 24% of their mean size (0.13 eV without RPBE)"}, "reaction_energy_eV": {"rev-vdW-DF2": 0.54, "r²SCAN+rVV10": 0.56, "optB88-vdW": 0.63, "RPBE": 0.61, "range": "0.09 eV, 15% of their mean size (0.09 eV without RPBE)", "signs": "agree"}, "rates": {"about": "By transition-state theory, at kT/h over the highest in free energy of the top and the two sides, with no tunnelling, diffusion or count of equivalent paths. Where two fragments meet, a constant is per site, and is to be multiplied by both coverages. The adsorbate's atoms vibrate harmonically on a rigid slab, with imaginary modes and those under 50 cm⁻¹ raised to that, which understates the entropy of what is loosely bound.", "°C": [200, 300, 400], "forward": {"rev-vdW-DF2_zero_point_change_to_the_top_eV": -0.02, "rev-vdW-DF2_prefactor_over_the_top_at_300_°C_per_s": "1.5e+13", "log10_rate_constant_per_s": {"rev-vdW-DF2": [6.9, 8.0, 8.8], "r²SCAN+rVV10": [5.8, 7.1, 8.0], "optB88-vdW": [7.1, 8.2, 8.9], "RPBE": [7.4, 8.4, 9.1], "range": [1.6, 1.3, 1.1], "range_without_RPBE": [1.3, 1.1, 0.9]}}, "backward": {"rev-vdW-DF2_zero_point_change_to_the_top_eV": 0.02, "rev-vdW-DF2_prefactor_over_the_top_at_300_°C_per_s": "5.3e+12", "log10_rate_constant_per_s": {"rev-vdW-DF2": [11.7, 11.9, 12.1], "r²SCAN+rVV10": [10.8, 11.2, 11.4], "optB88-vdW": [12.9, 12.9, 12.9], "RPBE": [13.0, 12.9, 12.9], "range": [2.2, 1.7, 1.5], "range_without_RPBE": [2.1, 1.7, 1.5]}}}, "in_rev-vdW-DF2": {"apart": {"Ti(C2H4)Cl3*": "Ti to 4 Al and 1 Ti; C to 1 Al (×2); Cl to 1 Al (×3)", "TiCl3*": "Ti to 4 Al and 1 Ti; Cl to 1 Al (×3)", "C2H4*": "C to 1 Al and 1 Ti; C to 1 Al and 2 Ti; H to 1 Ti"}, "along_the_path": {"before": {"eV_against_the_top_on_the_structures_mesh": -0.63, "parting_Ti1–C5_Å": 2.38, "bonded": "Ti to 4 Al and 1 Ti; C to 1 Al (×2); Cl to 1 Al (×3)"}, "top": {"eV_against_the_top_on_the_structures_mesh": 0.0, "parting_Ti1–C5_Å": 3.81, "bonded": "Ti to 4 Al and 1 Ti; C to 1 Al (×2); Cl to 1 Al (×3)"}, "after": {"eV_against_the_top_on_the_structures_mesh": -0.06, "parting_Ti1–C5_Å": 4.04, "bonded": "Ti to 4 Al and 1 Ti; C to 1 Al (×2); H to 1 Ti; Cl to 1 Al (×3)"}}, "at_the_top": {"bonds_to_the_slab_Å": {"Ti1–Ti(s)": [2.68], "Ti1–Al(s)": [2.82, 2.9, 2.93, 2.97], "C2–Al(s)": [1.99], "C5–Al(s)": [2.06], "Cl8–Al(s)": [2.38], "Cl9–Al(s)": [2.51], "Cl10–Al(s)": [2.43]}, "own_bonds_Å": {"C2–C5": 1.53, "Ti1–Cl8": 2.4, "Ti1–Cl9": 2.34, "Ti1–Cl10": 2.38}, "bader_charge_e": -2.38, "bader_charges_e": {"Ti1": 1.15, "C2": -0.64, "C5": -0.65, "Cl8": -0.75, "Cl9": -0.72, "Cl10": -0.74}, "work_function_eV": {"clean": 4.29, "with_it": 4.6}, "d_band_centre_of_the_bonded_atoms_when_clean_eV": 1.13, "largest_move_of_a_slab_atom_Å": 0.37, "wavenumbers_cm-1": "43i 57 75 79 102 125 135 155 160 162 184 195 290 295 347 388 462 520 598 914 947 960 1073 1167 1365 1379 2825 2900 2913 2982", "structure_Å": "Ti1 0.00 0.00 1.49; C2 2.19 3.68 2.02; H3 2.76 4.33 2.71; H4 1.21 3.47 2.48; C5 2.95 2.41 1.66; H6 3.03 1.64 2.45; H7 4.00 2.66 1.40; Cl8 -1.56 -1.57 2.41; Cl9 -1.16 1.80 2.43; Cl10 1.89 -1.06 2.47; Ti(s) 0.03 0.10 -1.18; Al(s) 2.22 -1.29 0.07; Al(s) -2.06 -1.32 0.10; Al(s) 2.15 1.44 0.03; Al(s) -2.00 1.56 0.08; Al(s) 1.91 4.51 0.24"}}, "notes": ["In optB88-vdW, RPBE the top lies below the reactants or the products, so the barrier is only the rise to the higher of those."], "doubts": ["Some of these results are doubtful; see the notes after them."], "notes_on_the_results": {"doubts": ["TiCl3* has a moment, but r²SCAN+rVV10 would make the whole slab a magnet. So that method ran without spin, and its energy includes rev-vdW-DF2's change with spin, of -0.01 eV.", "TiCl3* has a moment in RPBE that differs from rev-vdW-DF2's by over 2 μB, so that energy may include the slab's own magnetism."]}, "run_times": ["a search for a fragment's poses with the learned potential PET-MAD (94 atoms): 789 s on 16 vCPUs (AMD EPYC).", "a search for a step's saddles with the learned potential PET-MAD (94 atoms): 1,229 s on 16 vCPUs (AMD EPYC).", "rev-vdW-DF2 search for a saddle and its ends in our DFT code, with the learned potential PET-MAD choosing the steps (94 atoms): 558 s on 16 vCPUs (Intel Xeon).", "rev-vdW-DF2 relaxation of a slab in our DFT code (84 atoms): 24 s on 16 vCPUs (AMD EPYC).", "rev-vdW-DF2 single point on a slab in our DFT code, with a search for lower electronic states, 3 runs (84 to 94 atoms): 22 to 350 s each on 16 vCPUs (AMD EPYC).", "r²SCAN+rVV10 single point on a slab in our DFT code, with a search for lower electronic states, 2 runs (84 to 94 atoms): 85 to 165 s each on 16 vCPUs (AMD EPYC).", "optB88-vdW single point on a slab in our DFT code, with a search for lower electronic states, 2 runs (84 to 94 atoms): 35 to 82 s each on 16 vCPUs (AMD EPYC, Intel Xeon).", "RPBE single point on a slab in our DFT code, with a search for lower electronic states, 2 runs (84 to 94 atoms): 26 to 51 s each on 16 vCPUs (AMD EPYC, Intel Xeon).", "searches for saddles and their ends with a learned potential, and not DFT (94 atoms): 26 s on one shared H100.", "rev-vdW-DF2 force constants of an adsorbate by finite differences in our DFT code, 2 runs (94 atoms): 324 to 908 s each on 16 vCPUs (AMD EPYC, Intel Xeon)."]}